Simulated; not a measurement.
{"series": "Loss of X from GaH2X as a radical, in the gas", "what_changes": "the ligand X", "about": "These values are gathered from the members' own records, and the series may have further members that aren't given here. A pair of members is compared in the methods that have both. The methods disagree on it if two put it in opposite orders, each by more than any stated margin, and it's otherwise too close to tell if one is within that margin. Signs are counted likewise. A percentage is null where the mean size is within the margin. Agreement between methods doesn't show that they're right.", "quantities": [{"quantity": "the reaction's enthalpy at 298 K, in kJ/mol", "methods_and_checks": ["Single points, in Gaussian bases, on PBE0-D3(BJ) structures, with shared vibrational and spin–orbit terms. CCSD(T) is in a triple-zeta basis, with MP2's correction to quadruple zeta. A member may never have been made. The check that follows covers only the members that are marked as within it. On 36 measured main-group bond enthalpies (nearly all to H, halogens or alkyls, and none of them to Ga or In), ωB97M-V is off by a mean of 10 kJ/mol (3.1%), and passes the marks that were set beforehand."], "members": [{"member": "GaH3 (X = H)", "ωB97M-V": 336.7, "PBE0-D3(BJ)": 323.8, "r²SCAN-D4": 327.6, "ωB97M(2)": 339.2, "CCSD(T)": 341.3}, {"member": "GaH2Me (X = Me)", "ωB97M-V": 317.1, "PBE0-D3(BJ)": 308.5, "r²SCAN-D4": 294.3, "ωB97M(2)": 322.0, "CCSD(T)": 319.3}, {"member": "GaH2Et (X = Et)", "ωB97M-V": 294.5, "PBE0-D3(BJ)": 284.2, "r²SCAN-D4": 270.1, "ωB97M(2)": 301.4, "CCSD(T)": 300.8}, {"member": "GaH2(nPr) (X = nPr, propyl)", "ωB97M-V": 298.7, "PBE0-D3(BJ)": 288.2, "r²SCAN-D4": 274.4, "ωB97M(2)": 305.5, "CCSD(T)": 305.3}, {"member": "GaH2(iPr) (X = iPr, isopropyl)", "ωB97M-V": 275.0, "PBE0-D3(BJ)": 262.6, "r²SCAN-D4": 248.7, "ωB97M(2)": 283.6, "CCSD(T)": 284.8}, {"member": "GaH2(iBu) (X = iBu, isobutyl)", "ωB97M-V": 301.5, "PBE0-D3(BJ)": 290.7, "r²SCAN-D4": 276.8, "ωB97M(2)": 307.8, "CCSD(T)": 307.6}, {"member": "GaH2(tBu) (X = tBu, tert-butyl)", "ωB97M-V": 264.4, "PBE0-D3(BJ)": 249.1, "r²SCAN-D4": 236.3, "ωB97M(2)": 274.2, "CCSD(T)": 276.5}, {"member": "GaH2(CF3) (X = CF3, trifluoromethyl)", "ωB97M-V": 312.6, "PBE0-D3(BJ)": 290.9, "r²SCAN-D4": 284.3, "ωB97M(2)": 312.8, "CCSD(T)": 312.2}, {"member": "GaH2(vinyl) (X = vinyl, vinyl)", "ωB97M-V": 353.5, "PBE0-D3(BJ)": 342.9, "r²SCAN-D4": 329.5, "ωB97M(2)": 360.9, "CCSD(T)": 358.6}, {"member": "GaH2Ph (X = Ph)", "ωB97M-V": 364.7, "PBE0-D3(BJ)": 352.4, "r²SCAN-D4": 337.7, "ωB97M(2)": 372.8, "CCSD(T)": 370.4}, {"member": "GaH2(SiH3) (X = SiH3, silyl)", "ωB97M-V": 288.1, "PBE0-D3(BJ)": 280.1, "r²SCAN-D4": 270.5, "ωB97M(2)": 289.8, "CCSD(T)": 289.8}, {"member": "GaH2(SiMe3) (X = SiMe3, trimethylsilyl)", "ωB97M-V": 289.1, "PBE0-D3(BJ)": 276.8, "r²SCAN-D4": 267.6, "ωB97M(2)": 290.2, "CCSD(T)": 291.6}, {"member": "GaH2F (X = F)", "ωB97M-V": 550.9, "PBE0-D3(BJ)": 538.4, "r²SCAN-D4": 548.7, "ωB97M(2)": 554.7, "CCSD(T)": 555.6}, {"member": "GaH2Cl (X = Cl)", "ωB97M-V": 444.9, "PBE0-D3(BJ)": 440.7, "r²SCAN-D4": 443.1, "ωB97M(2)": 446.4, "CCSD(T)": 443.7}, {"member": "GaH2Br (X = Br)", "ωB97M-V": 377.5, "PBE0-D3(BJ)": 383.6, "r²SCAN-D4": 385.9, "ωB97M(2)": 389.2, "CCSD(T)": 389.2}, {"member": "GaH2I (X = I)", "ωB97M-V": 306.4, "PBE0-D3(BJ)": 316.5, "r²SCAN-D4": 314.1, "ωB97M(2)": 321.2, "CCSD(T)": 321.1}, {"member": "GaH2(NCO) (X = NCO, isocyanato)", "ωB97M-V": 439.8, "PBE0-D3(BJ)": 437.2, "r²SCAN-D4": 430.4, "ωB97M(2)": 450.1, "CCSD(T)": 447.6}, {"member": "GaH2(NH2) (X = NH2, amido)", "ωB97M-V": 391.5, "PBE0-D3(BJ)": 381.1, "r²SCAN-D4": 375.4, "ωB97M(2)": 400.1, "CCSD(T)": 397.3}, {"member": "GaH2(NHMe) (X = NHMe, methylamido)", "ωB97M-V": 359.4, "PBE0-D3(BJ)": 348.8, "r²SCAN-D4": 342.0, "ωB97M(2)": 370.9, "CCSD(T)": 371.3}, {"member": "GaH2(NHtBu) (X = NHtBu, tert-butylamido)", "ωB97M-V": 363.0, "PBE0-D3(BJ)": 351.7, "r²SCAN-D4": 345.3, "ωB97M(2)": 374.5, "CCSD(T)": 375.2}, {"member": "GaH2(NMe2) (X = NMe2, dimethylamido)", "ωB97M-V": 334.8, "PBE0-D3(BJ)": 324.2, "r²SCAN-D4": 316.9, "ωB97M(2)": 348.4, "CCSD(T)": 350.5}, {"member": "GaH2(NEtMe) (X = NEtMe, ethylmethylamido)", "ωB97M-V": 331.5, "PBE0-D3(BJ)": 320.9, "r²SCAN-D4": 313.3, "ωB97M(2)": 345.4, "CCSD(T)": 348.3}, {"member": "GaH2(NEt2) (X = NEt2, diethylamido)", "ωB97M-V": 328.0, "PBE0-D3(BJ)": 317.5, "r²SCAN-D4": 309.5, "ωB97M(2)": 342.2, "CCSD(T)": 345.8}, {"member": "GaH2(NiPr2) (X = NiPr2, diisopropylamido)", "ωB97M-V": 328.9, "PBE0-D3(BJ)": 316.9, "r²SCAN-D4": 308.0, "ωB97M(2)": 341.0, "CCSD(T)": 343.6}, {"member": "GaH2(hmds) (X = hmds, bis(trimethylsilyl)amido)", "ωB97M-V": 401.5, "PBE0-D3(BJ)": 388.5, "r²SCAN-D4": 377.8, "ωB97M(2)": 413.4, "CCSD(T)": 416.5}, {"member": "GaH2(OH) (X = OH, hydroxo)", "ωB97M-V": 447.7, "PBE0-D3(BJ)": 436.6, "r²SCAN-D4": 439.4, "ωB97M(2)": 457.4, "CCSD(T)": 456.9}, {"member": "GaH2(OMe) (X = OMe, methoxo)", "ωB97M-V": 385.3, "PBE0-D3(BJ)": 371.3, "r²SCAN-D4": 370.7, "ωB97M(2)": 398.5, "CCSD(T)": 402.8}, {"member": "GaH2(OEt) (X = OEt, ethoxo)", "ωB97M-V": 385.8, "PBE0-D3(BJ)": 371.5, "r²SCAN-D4": 370.9, "ωB97M(2)": 399.9, "CCSD(T)": 405.1}, {"member": "GaH2(OiPr) (X = OiPr, isopropoxo)", "ωB97M-V": 394.7, "PBE0-D3(BJ)": 380.5, "r²SCAN-D4": 379.6, "ωB97M(2)": 408.0, "CCSD(T)": 412.0}, {"member": "GaH2(OtBu) (X = OtBu, tert-butoxo)", "ωB97M-V": 393.6, "PBE0-D3(BJ)": 378.8, "r²SCAN-D4": 377.5, "ωB97M(2)": 406.0, "CCSD(T)": 410.6}, {"member": "GaH2(OSiMe3) (X = OSiMe3, trimethylsiloxo)", "ωB97M-V": 459.5, "PBE0-D3(BJ)": 445.1, "r²SCAN-D4": 442.3, "ωB97M(2)": 471.8, "CCSD(T)": 476.7}, {"member": "GaH2(SH) (X = SH, sulfanyl)", "ωB97M-V": 367.5, "PBE0-D3(BJ)": 365.3, "r²SCAN-D4": 363.6, "ωB97M(2)": 372.6, "CCSD(T)": 370.2}, {"member": "GaH2(SMe) (X = SMe, methanethiolato)", "ωB97M-V": 343.0, "PBE0-D3(BJ)": 339.9, "r²SCAN-D4": 337.8, "ωB97M(2)": 349.8, "CCSD(T)": 349.6}], "agreement": {"margin": 4.0, "all methods": {"on_each_member's_sign": {"agree": 33, "disagree": 0}, "on_each_pair's_order": {"agree": 474, "disagree": 19, "too_close_to_tell": 35}}, "PBE0-D3(BJ) against ωB97M-V": {"on_each_member's_sign": {"agree": 33, "disagree": 0}, "on_each_pair's_order": {"agree": 496, "disagree": 5, "too_close_to_tell": 27}, "mean_difference": -9.88, "mean_absolute_difference_as_percent_of_the_mean_size": 3.0, "mean_absolute_difference_in_changes_between_members_as_percent_of_their_mean_size": 8.6}, "r²SCAN-D4 against ωB97M-V": {"on_each_member's_sign": {"agree": 33, "disagree": 0}, "on_each_pair's_order": {"agree": 489, "disagree": 12, "too_close_to_tell": 27}, "mean_difference": -15.8, "mean_absolute_difference_as_percent_of_the_mean_size": 4.7, "mean_absolute_difference_in_changes_between_members_as_percent_of_their_mean_size": 15.4}, "ωB97M(2) against ωB97M-V": {"on_each_member's_sign": {"agree": 33, "disagree": 0}, "on_each_pair's_order": {"agree": 501, "disagree": 2, "too_close_to_tell": 25}, "mean_difference": 8.81, "mean_absolute_difference_as_percent_of_the_mean_size": 2.5, "mean_absolute_difference_in_changes_between_members_as_percent_of_their_mean_size": 7.3}, "CCSD(T) against ωB97M-V": {"on_each_member's_sign": {"agree": 33, "disagree": 0}, "on_each_pair's_order": {"agree": 499, "disagree": 6, "too_close_to_tell": 23}, "mean_difference": 9.6, "mean_absolute_difference_as_percent_of_the_mean_size": 2.7, "mean_absolute_difference_in_changes_between_members_as_percent_of_their_mean_size": 10.2}}}, {"quantity": "the length of the bond that breaks, in Å", "methods_and_checks": ["Relaxed in PBE0-D3(BJ), in the DFT code. On 33 measured gas-phase bond lengths, PBE0-D3(BJ) is off by a mean of 0.009 Å (0.5%), and passes the marks that were set beforehand."], "members": [{"member": "GaH3 (X = H)", "PBE0-D3(BJ)": 1.554}, {"member": "GaH2Me (X = Me)", "PBE0-D3(BJ)": 1.954}, {"member": "GaH2Et (X = Et)", "PBE0-D3(BJ)": 1.962}, {"member": "GaH2(nPr) (X = nPr, propyl)", "PBE0-D3(BJ)": 1.964}, {"member": "GaH2(iPr) (X = iPr, isopropyl)", "PBE0-D3(BJ)": 1.974}, {"member": "GaH2(iBu) (X = iBu, isobutyl)", "PBE0-D3(BJ)": 1.965}, {"member": "GaH2(tBu) (X = tBu, tert-butyl)", "PBE0-D3(BJ)": 1.985}, {"member": "GaH2(CF3) (X = CF3, trifluoromethyl)", "PBE0-D3(BJ)": 2.025}, {"member": "GaH2(vinyl) (X = vinyl, vinyl)", "PBE0-D3(BJ)": 1.938}, {"member": "GaH2Ph (X = Ph)", "PBE0-D3(BJ)": 1.939}, {"member": "GaH2(SiH3) (X = SiH3, silyl)", "PBE0-D3(BJ)": 2.401}, {"member": "GaH2(SiMe3) (X = SiMe3, trimethylsilyl)", "PBE0-D3(BJ)": 2.412}, {"member": "GaH2F (X = F)", "PBE0-D3(BJ)": 1.752}, {"member": "GaH2Cl (X = Cl)", "PBE0-D3(BJ)": 2.142}, {"member": "GaH2Br (X = Br)", "PBE0-D3(BJ)": 2.284}, {"member": "GaH2I (X = I)", "PBE0-D3(BJ)": 2.487}, {"member": "GaH2(NCO) (X = NCO, isocyanato)", "PBE0-D3(BJ)": 1.834}, {"member": "GaH2(NH2) (X = NH2, amido)", "PBE0-D3(BJ)": 1.804}, {"member": "GaH2(NHMe) (X = NHMe, methylamido)", "PBE0-D3(BJ)": 1.805}, {"member": "GaH2(NHtBu) (X = NHtBu, tert-butylamido)", "PBE0-D3(BJ)": 1.809}, {"member": "GaH2(NMe2) (X = NMe2, dimethylamido)", "PBE0-D3(BJ)": 1.81}, {"member": "GaH2(NEtMe) (X = NEtMe, ethylmethylamido)", "PBE0-D3(BJ)": 1.811}, {"member": "GaH2(NEt2) (X = NEt2, diethylamido)", "PBE0-D3(BJ)": 1.811}, {"member": "GaH2(NiPr2) (X = NiPr2, diisopropylamido)", "PBE0-D3(BJ)": 1.814}, {"member": "GaH2(hmds) (X = hmds, bis(trimethylsilyl)amido)", "PBE0-D3(BJ)": 1.839}, {"member": "GaH2(OH) (X = OH, hydroxo)", "PBE0-D3(BJ)": 1.781}, {"member": "GaH2(OMe) (X = OMe, methoxo)", "PBE0-D3(BJ)": 1.775}, {"member": "GaH2(OEt) (X = OEt, ethoxo)", "PBE0-D3(BJ)": 1.776}, {"member": "GaH2(OiPr) (X = OiPr, isopropoxo)", "PBE0-D3(BJ)": 1.774}, {"member": "GaH2(OtBu) (X = OtBu, tert-butoxo)", "PBE0-D3(BJ)": 1.776}, {"member": "GaH2(OSiMe3) (X = OSiMe3, trimethylsiloxo)", "PBE0-D3(BJ)": 1.771}, {"member": "GaH2(SH) (X = SH, sulfanyl)", "PBE0-D3(BJ)": 2.19}, {"member": "GaH2(SMe) (X = SMe, methanethiolato)", "PBE0-D3(BJ)": 2.175}]}]}